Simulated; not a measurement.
{"formula": "Ca5PtGa2", "space_group": "I4/mcm", "property": "orbital make-up of the electronic states", "method": {"name": "r²SCAN, with Löwdin's projections of the states", "program": "our DFT code", "known_error": "In our tests on 61 crystals, our DFT code and VASP agreed within 0.05 eV on a centre and 1 point on a share nine times in ten, but another choice of orbitals often changes a share by 10 to 60% of itself, and typically moves a centre by 0.1 eV, or by 0.3 for an early metal's d and 0.7 for a metal's p."}, "notes": ["Our DFT code projects the states on free atoms' orbitals, made orthogonal by Löwdin's method, and our own script averages over energy, so counts and shares are approximate.", "A shell's centre is the mean energy of the middle 80% of its filled states, over all its element's atoms, and its marks are the means around their 10% and 90% points. Its count includes its share of the bonds, so a formally empty shell has one too.", "Energies are from the Fermi level, and states are counted down to −12 eV, or −17 for Ga 4s and Ga 4p. A shell may have gaps between its marks, so its centre is a mean and needn't be a level. Weight in a distant band can pull a mark far out, and the centre too.", "Densities of states are of both spins, and are converged to about 5%, except beside narrow peaks and in dips. Those at the Fermi level are averaged over about 0.1 eV, so beside a steep edge they take in its tail.", "The rest of the states lies in shells that aren't named, such as most elements' outer s, or in no orbital, as between the atoms. Most metals' empty p shells aren't projected on, so their neighbours' counts and shares take in part of that weight.", "The empty d shell of Ca is projected on for the shares, and not for the counts.", "The d shell of Ca is wide enough to take in part of the neighbours' states, so its weight at the Fermi level can be too high.", "These states are calculated without spin–orbit coupling, which would split Pt 5d."], "values": {"filled_shells": {"Pt 5d": {"electrons_per_atom": 9.5, "centre_eV": -2.67, "lower_mark_eV": -2.8, "upper_mark_eV": -2.4}, "Ga 4s": {"electrons_per_atom": 1.5, "centre_eV": -5.92, "lower_mark_eV": -7.6, "upper_mark_eV": -2.4}, "Ga 4p": {"electrons_per_atom": 3.1, "centre_eV": -1.46, "lower_mark_eV": -4.3, "upper_mark_eV": -0.2}}, "states_at_the_fermi_level_per_eV_per_atom": 0.67, "mean_states_per_eV_per_atom_in_ranges_from_the_fermi_level": {"−1.5 to 0 eV": 0.52, "−0.3 to 0 eV": 0.7, "0 to 0.3 eV": 0.64, "0 to 1.5 eV": 0.63}, "shares_at_the_fermi_level_percent": {"Ca 3d": 42, "Ga 4p": 39, "Pt 5d": 2, "Ga 4s": 1, "the rest": 17}, "states_at_the_fermi_level_per_eV_per_atom_of_its_element": {"Ca 3d": 0.45, "Pt 5d": 0.1, "Ga 4s": 0.029, "Ga 4p": 1.03}}, "structure": {"cell": {"a": 7.512, "c": 15.486}, "sites": [["Ca", "4c", 0, 0, 0], ["Ca", "16l", 0.1774, 0.6774, 0.1508], ["Pt", "4a", 0, 0, 0.25], ["Ga", "8h", 0.3847, 0.8847, 0]], "relaxed_in": "r²SCAN", "starting_structure": "a calculated one from the Alexandria database"}, "ground_state": {"method": "r²SCAN", "program": "our DFT code", "energy_above_hull_meV_per_atom": 78, "magnetic_order": "none"}, "notes_on_the_results": {"notes": ["Within 1.5 eV of the Fermi level the density of states, per eV and atom and averaged over about 0.1 eV, is highest (0.96) at +0.65 eV. It stays above half of that from −0.83 to +1.18 eV. Within 1.5 eV of the Fermi level it is lowest (0.18) at −1.35 eV."]}, "run_times": {"this_property": ["Our DFT code, r²SCAN single point with density of states, 2 runs (16 atoms, 6×6×6 k-mesh, 10×10×10 k-mesh for the density of states): 67 to 73 s each on 16 vCPUs (Intel Xeon).", "Of these, the runs added for the analysis of the shells (methods run: r²SCAN) used 18 vCPU-minutes.", "Of these, the runs added for the analysis of the Fermi level (methods run: r²SCAN) used 19 vCPU-minutes.", "A calculation may also rest on runs that weren't added for it."]}}